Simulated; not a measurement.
{"formula": "AgBiSnSe3", "space_group": "P2_1/m", "property": "refractive index and optical absorption", "method": {"name": "r²SCAN with spin–orbit coupling, by independent particles, with the shift that would give HSE06's gap without the coupling, and without excitons, local fields or phonons", "program": "dft", "known_error": "In our tests it missed 15 measured gaps of compounds of Tl, Pb or Bi by 0.4 eV on average, mostly too low, and eight refractive indices were 4% too high."}, "notes": ["Each transition is smeared by 0.1 eV, which limits how well an onset is placed.", "The remaining notes are on the crystal's structure and ground state.", "The ground state's two gaps alone don't show whether spin–orbit coupling has inverted the bands.", "r²SCAN+rVV10 puts Cu's and Ag's filled d levels too high, so such a compound's gap is typically 0.6 to 1.1 eV too narrow, and can close.", "With spin–orbit coupling a gap in r²SCAN+rVV10 is usually too narrow, unless the bands are inverted, so it needn't be nearer the real one than the gap without."], "structure": {"cell": {"a": 8.428, "b": 4.086, "c": 9.283, "beta": 100.88}, "sites": [["Ag", "2e", 0.0748, 0.25, 0.0917], ["Bi", "2e", 0.6856, 0.25, 0.6406], ["Sn", "2e", 0.2135, 0.25, 0.7761], ["Se", "2e", 0.0866, 0.25, 0.3781], ["Se", "2e", 0.5778, 0.25, 0.3339], ["Se", "2e", 0.7378, 0.25, 0.9915]], "relaxed_in": "r²SCAN+rVV10", "starting_structure": "a calculated one from the Alexandria database"}, "values": {"refractive_index_at_long_wavelengths": 4.27, "electronic_permittivity": 18.3, "refractive_index_at_589_nm": 4.65, "refractive_index_at_589_nm_by_polarisation": {"nearly perpendicular to the bc plane": 4.51, "along b": 4.81, "at 3° from c": 4.69}, "birefringence_at_long_wavelengths": 0.778, "birefringence_at_589_nm": 0.294, "abbe_number": null, "onset_of_direct_absorption_at_1_per_μm_eV": 1.06, "onset_above_band_gap_eV": 0.1, "onset_of_direct_absorption_at_10_per_μm_eV": 1.33, "direct_absorption_at_589_nm_per_μm": 54, "efficiency_of_an_ideal_solar_cell_0.5_μm_thick_by_direct_absorption_percent": 27.8}, "ground_state": {"method": "r²SCAN+rVV10", "program": "dft", "energy_above_hull_meV_per_atom": 74, "magnetic_order": "none"}, "notes_on_the_results": {"notes": ["Every transition is moved up by 0.28 eV, which without the coupling would make the least direct gap 1.39 eV, as in HSE06. The coupling narrows r²SCAN's least direct gap by 0.34 eV, to 0.77 eV, which the shift makes 1.05 eV. It narrows r²SCAN's band gap by 0.28 eV, and the same change turns the 1.25 eV in HSE06 into 0.96 eV.", "The polarisations' onsets lie close together: their spread, from where one reaches 1 per μm to where all do, is 0.06 eV.", "Up to 8 eV, the mean ε₂, smoothed by 0.1 eV, has a peak of 23 at 2.1 eV.", "Light of 589 nm lies above the direct gap, so the index there is the real part of a complex one, which we haven't tested and which can change fast with the wavelength. The mean index doesn't rise from 656 nm to 486, where it is 4.97 and 3.96, so it has no Abbe number.", "Sunlight (AM1.5G) offers 50.3 mA/cm² above the band gap of 0.96 eV, of which a film 500 nm thick on a mirror, with no reflection at its front, absorbs 44.9 by direct transitions. With only the radiative loss of a perfect absorber with that gap, a film's efficiency would be 27.8%.", "Without the coupling, by the same functional and shift, absorption would reach 1 per μm at 1.41 eV, which is 0.16 eV above its band gap of 1.25 eV; the spread between polarisations would be 0.09 eV; at 589 nm the absorption would be 45 per μm and the index 5.50; a film's efficiency would be 28.1%."]}, "run_times": {"this_property": ["r²SCAN single point, 2 runs (12 atoms): 11 s (36 k-points) and 20 s (120 k-points) on 4 vCPUs (AMD EPYC).", "r²SCAN single point with band energies, 3 runs (12 atoms, 36 k-points): from 12 s (bands at 75 k-points) to 13 s (bands at 83 k-points) on 16 vCPUs (AMD EPYC), summing to 38 s.", "r²SCAN single point with band energies (12 atoms, 36 k-points, bands at 38 k-points): 24 s on 4 vCPUs (AMD EPYC).", "HSE06 single point with band energies (12 atoms, 48 k-points, bands at 10 k-points): 40 s on 16 vCPUs (AMD EPYC).", "r²SCAN+SOC single point with band energies (12 atoms, 36 k-points, with a search for the band edges over many further k-points): 17 s on 16 vCPUs (AMD EPYC).", "r²SCAN+SOC single point with independent-particle optics (12 atoms, 108 k-points, 864-point k-mesh for the optics, 306 bands): 7.3 min on 16 vCPUs (AMD EPYC).", "r²SCAN single point with independent-particle optics (12 atoms, 108 k-points, 864-point k-mesh for the optics, 153 bands): 60 s on 16 vCPUs (AMD EPYC).", "r²SCAN single point with independent-particle optics (12 atoms, 60 k-points, 30-point k-mesh for the optics, 153 bands, k·p interpolation between the k-points): 79 s on 4 vCPUs (AMD EPYC).", "Together these used 2.8 vCPU-hours."]}}